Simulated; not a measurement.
{"formula": "AuAlSe2", "space_group": "Ibam", "property": "spin–orbit splittings at the band edges", "method": {"name": "r²SCAN with spin–orbit coupling", "program": "dft", "known_error": "In our tests on 11 semiconductors with no atom heavier than tellurium, r²SCAN's split-off energies were typically 5% under the measured ones (in Carrier and Wei, arXiv:cond-mat/0403409), while its gaps are usually too narrow, and its spin splittings have had only one test against measurement (Sakano et al., arXiv:1205.3005)."}, "notes": ["The bands, and so the gap, were made self-consistent with spin–orbit coupling, with no atom moved.", "The crystal has an inversion, which with time reversal keeps every level twofold, so no band's spins are split.", "Coordinates of k are in the reciprocal axes of the conventional cell.", "The remaining notes are on the crystal's structure and ground state.", "The gap in r²SCAN+rVV10 is typically 20 to 30% too narrow, by our tests.", "With spin–orbit coupling a gap in r²SCAN+rVV10 is usually too narrow, so it needn't be nearer the real one than the gap without."], "caution": "The crystal's structure or ground state is in some doubt; see the notes after the results.", "structure": {"cell": {"a": 6.598, "b": 9.407, "c": 6.189}, "sites": [["Au", "4c", 0, 0, 0], ["Al", "4b", 0.5, 0, 0.25], ["Se", "8j", 0.1911, 0.3551, 0]], "relaxed_in": "r²SCAN+rVV10", "starting_structure": "a guess, made by putting other elements into another crystal's structure, and relaxing or resizing it with learned potentials"}, "values": {"r²SCAN_gap_without_the_coupling_eV": 1.65, "r²SCAN_gap_with_the_coupling_eV": 1.53, "valence_top_at": "zone-boundary point k = (0, 1, 0)", "conduction_bottom_at": "near k = (0, 0.17, 0)", "valence_spin_splitting_meV": 0, "valence_spin_splitting_coefficient_α_eV_Å": 0, "conduction_spin_splitting_meV": 0, "conduction_spin_splitting_coefficient_α_eV_Å": 0}, "ground_state": {"method": "r²SCAN+rVV10", "program": "dft", "energy_above_hull_meV_per_atom": 1, "magnetic_order": "none"}, "notes_on_the_results": {"notes": ["Without the coupling, neither edge is a threefold level that lies clear of the other bands, so no split-off energy is given.", "The remaining notes are on the crystal's structure and ground state.", "Only estimates put some other structures of this formula higher, so one may still be lower. They rest partly on a stored DFT result in the DFT code's r²SCAN+D4, shifted by a fit to the scale of the DFT code's r²SCAN+rVV10, and partly on a structure that a learned potential relaxed, and DFT didn't."]}, "run_times": {"this_property": ["r²SCAN single point, 2 runs (8 atoms): 5 s (48 k-points) and 9 s (192 k-points) on 4 vCPUs (AMD EPYC).", "r²SCAN single point with band energies, 5 runs (8 atoms, 48 k-points): from 5 s (bands at 7 k-points) to 16 s (bands at 76 k-points) on 4 vCPUs (AMD EPYC), summing to 38 s.", "r²SCAN+SOC single point with band energies (8 atoms, 48 k-points, with a search for the band edges over many further k-points): 13 s on 16 vCPUs (AMD EPYC).", "Together these used 6.9 vCPU-minutes."]}}